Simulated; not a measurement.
{"formula": "In2Ga3P3S3", "space_group": "Pmm2", "property": "refractive index and optical absorption", "method": {"name": "r²SCAN by independent particles, moved to HSE06's gap, without excitons, local fields, phonons or spin–orbit coupling", "program": "dft", "known_error": "In our tests on 54 crystals with direct gaps over 1.2 eV, it missed the refractive index measured below the gap by 3% on average, while Abbe numbers were about a quarter too high, and absorption near the edge was often only half the measured."}, "notes": ["The onsets share the error of HSE06's gap. In our tests on 150 semiconductors to which it gave 1 to 4 eV, HSE06 missed the measured gap by 0.3 eV on average, and was up to about 1 eV too narrow in ionic ones.", "The remaining notes are on the crystal's structure and ground state.", "The gap in r²SCAN is typically 20 to 30% too narrow, by our tests."], "structure": {"cell": {"a": 3.898, "b": 11.933, "c": 5.485}, "sites": [["In", "2g", 0, 0.3367, 0], ["Ga", "1a", 0, 0, 0.0151], ["Ga", "2h", 0.5, 0.1587, 0.5104], ["P", "1c", 0.5, 0, 0.7684], ["P", "2g", 0, 0.1603, 0.2655], ["S", "1b", 0, 0.5, 0.2535], ["S", "2h", 0.5, 0.3288, 0.7096]], "relaxed_in": "r²SCAN", "starting_structure": "a calculated one, made by putting other elements into a structure from the Materials Project or the Crystallography Open Database and relaxing it with the learned potential PET-OMat"}, "values": {"refractive_index_at_long_wavelengths": 2.64, "electronic_permittivity": 6.96, "refractive_index_at_589_nm": 2.85, "refractive_index_at_589_nm_by_polarisation": {"along a": 2.84, "along b": 2.85, "along c": 2.85}, "birefringence_at_long_wavelengths": 0.027, "birefringence_at_589_nm": 0.007, "abbe_number": null, "onset_of_direct_absorption_at_1_per_μm_eV": 2.73, "onset_above_band_gap_eV": 0.57, "onset_of_direct_absorption_at_10_per_μm_eV": 3.55, "direct_absorption_at_589_nm_per_μm": 0, "efficiency_of_an_ideal_solar_cell_0.5_μm_thick_by_direct_absorption_percent": 9.6}, "ground_state": {"method": "r²SCAN", "program": "dft", "energy_above_hull_meV_per_atom": 32, "magnetic_order": "none"}, "notes_on_the_results": {"notes": ["Every transition is moved up by 0.59 eV, which makes the least direct gap 2.16 eV, as in HSE06. That is also its band gap.", "The transition across r²SCAN's least direct gap, at Γ, is weak: its Kane energy 2|p|²/m is 0.64 eV, as a mean over polarisations (1.9 along a, 0.00 along b and 0.00 along c). The first transition at that point whose mean Kane energy is 1 eV or more lies 0.52 eV higher.", "Direct absorption that is under 1 per μm, but can still matter in a thick piece, begins at the least direct gap of 2.16 eV.", "Some polarisation reaches 1 per μm at 2.42 eV, and at 2.81 eV all of them do, a spread of 0.39 eV. By axis, it is first reached at 2.42 eV along a, 2.81 eV along b and 2.76 eV along c.", "Up to 9 eV, the mean ε₂, smoothed by 0.1 eV, has a peak of 17 at 5.9 eV.", "The mean index rises by 0.1915 from 656 to 486 nm, for an Abbe number of 9.7, which doesn't count, since the crystal absorbs at or near those wavelengths.", "Sunlight (AM1.5G) offers 11.4 mA/cm² above the band gap of 2.16 eV, of which a film 500 nm thick on a mirror, with no reflection at its front, absorbs 5.7. With only the radiative loss of a perfect absorber with that gap, a film's efficiency would be 9.6%."]}, "run_times": {"this_property": ["HSE06 single point with band energies (11 atoms, 36 k-points, bands at 5 k-points): 17 s on 16 vCPUs (AMD EPYC).", "r²SCAN single point with independent-particle optics (11 atoms, 72 k-points, 97 bands, k·p interpolation between the k-points): 51 s on 4 vCPUs (AMD EPYC).", "r²SCAN single point with independent-particle optics (11 atoms, 72 k-points, 1 k-point for the optics, 20 empty bands): 23 s on 4 vCPUs (AMD EPYC).", "Together these used 9.5 vCPU-minutes."]}}